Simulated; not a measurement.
{"fragment": "SiHI3", "formula": "SiHI3", "face": "C54-TiSi₂(131)", "about": "Part of a network of reactions for the thermal atomic layer deposition of TiSi2 on itself. The slab was cut from the crystal at rev-vdW-DF2's lattice (a = 4.805, b = 8.267, c = 8.541 Å), and is 7.5 Å thick, with its lowest 50% of atoms held and Si and Ti outermost. In rev-vdW-DF2 its surface energy is 10% above that of the lowest face that was tried, (111), at chemical potentials midway between those of the film's equilibria with its two neighbouring solids. In rev-vdW-DF2's tests of this slab with Cl, CO and an adatom, a finer k-mesh than the energies' moved an energy of adsorption by up to 0.01 eV (0.8%), a wider cell (where the site was the same) by 0.008 eV (0.5%), and more held layers by 0.01 eV (0.7%), where the percentages are of those energies' mean size. By rev-vdW-DF2's static energies this ending would take up more Si even at the film's Si-poor limit, so a lone fragment here binds to a face that would probably be partly covered. The film is taken to be this form of the crystal, though it may grow in another, or be amorphous.", "method": "Plane-wave PAW DFT. rev-vdW-DF2 made the structures and vibrations, from starts that learned potentials proposed, and r²SCAN+rVV10, optB88-vdW and RPBE are single points on those structures. optB88-vdW is close kin to rev-vdW-DF2, so their agreement shows little, and RPBE has no dispersion, so it binds large fragments too weakly. A star marks what is adsorbed. Each fragment is alone in its cell on a clean face, where a film that grows is crowded and rough. Energies are electronic, with no zero-point energy unless they say so. The slab is Ti24Si48, with its lowest 36 atoms held, in a cell of 1.11 nm² by 25 Å, with a dipole correction. Its k-mesh is 2×2 shifted for structures and 3×3 shifted for energies, which are extrapolated from a Gaussian smearing of 0.2 eV. Each energy had a search for lower electronic states. rev-vdW-DF2's also tested for a magnet, and the other methods have spin only where it found one. Free molecules and solids were relaxed in rev-vdW-DF2 too, in cells and meshes of their own, and each method has one cutoff for them and the slab. Atoms count as bonded within 1.22 times the sum of their covalent radii plus 0.1 Å, and hollows of different stacking aren't told apart. Wavenumbers are with the slab held still, so by the reduced mass the stretch of a bond to one of its atoms is too low, by up to about half where that atom is much the lighter.", "search": "The learned potential PET-MAD relaxed 112 starts, which were made by bringing the free molecule down onto the face, and as that could put its centre on the slab, 48 more that were docked. It then tried 64 changes to the lowest. Another learned potential relaxed 144 more starts. DFT relaxed 5 of the proposed structures. Its state came from none of those searches' starts, but from a second search or a saddle's descent.", "known_errors": ["Against 9 binding energies of H, O and small molecules on Ru, Rh and Ir, derived from measurements, the mean absolute error was 0.33 eV (29% of the mean size) in rev-vdW-DF2, 0.49 (43%) in r²SCAN+rVV10, 0.33 (29%) in optB88-vdW and 0.29 (25%) in RPBE. In rev-vdW-DF2, all of them were too strong. RPBE's error is mostly that of NH₃ and two alkanes, which it binds too weakly or not at all. In rev-vdW-DF2, 7 differences between them of over 0.2 eV (0.61 on average) were 25% off, and 100% had the right sign. So rev-vdW-DF2 missed our pass mark (0.2 eV and 25%, with differences under 50% off and 85% right in sign). Trends between faces are barely tested. No measured case had a halogen, a precursor or a large ligand, or was on Mo or a compound.", "A random 75 early fragments were searched again, about three times as hard and from another seed. In rev-vdW-DF2 that found a state over 0.1 eV lower (3% of a mean formation energy) in 6 of them, by at most 0.8 eV. The larger ones among them had had about 50 to 65 starts on PET-MAD, where later ones have 112."], "first_starts_that_became_something_else_on_PET-MAD": {"SiHI2* + I*": 33, "SiH* + 3 I*": 16, "SiHI* + 2 I*": 14, "SiI2* + H* + I*": 3, "others": 5}, "adsorption_energy_eV": {"reaction": "SiHI3(g) → SiHI3*", "rev-vdW-DF2": -2.96, "r²SCAN+rVV10": -2.83, "optB88-vdW": -2.98, "RPBE": -1.27, "range": "1.71 eV, 68% of their mean size (0.15 eV without RPBE)", "signs": "agree"}, "formation_energy_eV": {"reaction": "3 HI(g) + SiH4(g) → SiHI3* + 3 H2(g)", "rev-vdW-DF2": -4.97, "r²SCAN+rVV10": -4.93, "optB88-vdW": -5.05, "RPBE": -3.07, "range": "1.98 eV, 44% of their mean size (0.12 eV without RPBE)", "signs": "agree"}, "desorption": {"about": "Whole, by detailed balance with an ideal gas, assuming that every collision sticks with no barrier, on 15 sites a nm². It may react sooner. The adsorbate's atoms vibrate harmonically on a rigid slab, with imaginary modes and those under 50 cm⁻¹ raised to that, which understates the entropy of what is loosely bound.", "°C": [200, 300, 400], "rev-vdW-DF2_zero_point_change_on_adsorbing_eV": -0.02, "free_energy_of_adsorption_at_10_Pa_eV": {"rev-vdW-DF2": [-1.65, -1.39, -1.13], "r²SCAN+rVV10": [-1.52, -1.26, -1.01], "optB88-vdW": [-1.68, -1.42, -1.16], "RPBE": [0.04, 0.3, 0.56]}, "log10_rate_constant_per_s": {"rev-vdW-DF2": [-14.0, -8.7, -5.0], "r²SCAN+rVV10": [-12.6, -7.5, -4.0], "optB88-vdW": [-14.2, -8.9, -5.1], "RPBE": [4.0, 6.2, 7.7], "range": [18.2, 15.1, 12.8], "range_without_RPBE": [1.6, 1.4, 1.1]}}, "in_rev-vdW-DF2": {"bonded": "I to 1 Ti (×3); Si to 1 Ti", "bonds_to_the_slab_Å": {"I1–Ti(s)": [2.84], "Si2–Ti(s)": [2.64], "I4–Ti(s)": [2.73], "I5–Ti(s)": [2.97]}, "own_bonds_Å": {"I1–Si2": 2.92, "Si2–H3": 1.5, "Si2–I4": 2.81, "Si2–I5": 2.69}, "bader_charge_e": -0.94, "bader_charges_e": {"I1": -0.45, "Si2": 0.96, "H3": -0.62, "I4": -0.44, "I5": -0.39}, "work_function_eV": {"clean": 4.38, "with_it": 4.78}, "d_band_centre_of_the_bonded_atoms_when_clean_eV": 1.04, "largest_move_of_a_slab_atom_Å": 0.27, "wavenumbers_cm-1": "29 33 35 40 58 77 80 98 108 158 197 211 536 709 2071", "poses_and_their_eV_above_it_on_the_structures_mesh": [["I to 1 Ti (×3); Si to 1 Ti", 0.0], ["I to 1 Ti (×2); Si to 1 Si and 1 Ti; I to 2 Ti", 0.34]], "structure_Å": "I1 0.00 0.00 2.56; Si2 -2.12 -2.00 2.28; H3 -2.18 -1.75 3.77; I4 -4.57 -3.32 2.63; I5 -0.65 -4.25 2.36; Ti(s) -1.16 -0.85 0.11; Ti(s) -4.85 -4.05 0.01; Ti(s) -0.21 -3.84 -0.55"}, "doubts": ["Some of these results are doubtful; see the notes after them."], "notes_on_the_results": {"doubts": ["In DFT 3 of its 5 starts didn't stay whole, and the lowest of those became SiH* + 3 I*, so this minimum may be a high and short-lived one, whose energy is no guide to how strongly the face binds it."]}, "run_times": ["a search for a fragment's poses with the learned potential PET-MAD (77 atoms): 1,366 s on 16 vCPUs (Intel Xeon).", "relaxations with a learned potential, and not DFT (77 atoms): 22 s on one shared H100.", "rev-vdW-DF2 relaxation of a slab, 6 runs (72 to 77 atoms): 31 to 386 s each on 16 vCPUs (AMD EPYC, Intel Xeon).", "rev-vdW-DF2 single point on a slab, with a search for lower electronic states, 3 runs (72 to 77 atoms): 14 to 344 s each on 16 vCPUs (AMD EPYC, Intel Xeon).", "r²SCAN+rVV10 single point on a slab, with a search for lower electronic states, 2 runs (72 to 77 atoms): 104 to 143 s each on 16 vCPUs (AMD EPYC).", "optB88-vdW single point on a slab, with a search for lower electronic states, 2 runs (72 to 77 atoms): 31 to 33 s each on 16 vCPUs (AMD EPYC).", "RPBE single point on a slab, with a search for lower electronic states, 2 runs (72 to 77 atoms): 31 to 40 s each on 16 vCPUs (AMD EPYC, Intel Xeon).", "rev-vdW-DF2 force constants of an adsorbate by finite differences in the DFT code (77 atoms): 248 s on 16 vCPUs (AMD EPYC)."]}